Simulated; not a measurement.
{"formula": "La3Co3Al", "space_group": "Cmcm", "property": "relaxed structure and formation energy", "method": {"name": "r²SCAN", "program": "dft", "known_error": "On magnetic metals in our tests, it missed measured formation enthalpies by 0.08 eV per atom and volumes by 2% on average. Its competing phases and elements may have used any of our builds. Put on one zero, their energies agreed within 0.13 meV per atom in nine of ten, but about one magnetic run in fifty ended in another state."}, "notes": ["A learned potential took the relaxation's first steps, and DFT finished it. No distortion of lower symmetry was looked for, except any that an order of spins or orbitals brings, so the crystal may be unstable against one.", "The hull is built from a list of measured and predicted phases of these elements, in the same method. Most of those were relaxed by a learned potential and then loosely by DFT, which in a few left the potential's cell as it was.", "In our tests the cohesive energies of 22 transition metals missed by 0.4 eV per atom on average, and a compound carries its elements' errors in proportion.", "The states at the Fermi level are averaged over about 0.1 eV.", "A label such as La1 counts that element's sites, in the structure's order.", "The formation energy is relative to double hcp La, ferromagnetic fcc Co (lower in r²SCAN than its usual form) and fcc Al.", "Our list of phases has no other structure of this formula, so none was compared.", "r²SCAN puts the magnetic metals Cr, Fe and Co too low in energy beside many of their compounds, so one that has been made can seem unstable, most of all where that element is among its competing phases. In our tests, the formation energies of CoSb, Co₂P, Zr₂Co, HfCo₂, FeGe, FeSi and Cr₃Si lay about 0.1 to 0.2 eV per atom above measured ones, but those of Pt's alloys with Cr or Fe (CrPt₃, FePt, FePt₃ and Fe₃Pt) lay about as far below.", "r²SCAN can give a metal moments that are too large, or that the real one lacks, and can choose the wrong order."], "caution": "Some of these results are doubtful; see the notes after them.", "values": {"formation_energy_eV_per_atom": -0.11, "energy_above_hull_meV_per_atom": 89, "cohesive_energy_eV_per_atom": 4.33, "band_gap_eV": 0.0, "states_at_fermi_level_per_eV_per_atom": 0.64, "unenhanced_sommerfeld_coefficient_mJ_per_K2_per_mol_of_atoms": 1.51, "density_g_per_cm3": 6.67, "volume_Å3_per_atom": 22.07, "magnetic_order": "antiferromagnetic", "kind_of_order_is_decided_in_this_method": true, "net_moment_μB_per_formula_unit": 0.0, "dimensions_of_bonding": 3, "is_polar": false, "nearest_neighbours_Å": {"Co–Co": 2.34, "Co–Al": 2.52, "La–Co": 2.85}, "neighbours": {"La1": "7 Co (2 at 2.85, 4 at 3.21 and 1 at 3.65 Å, the nearest two 99° apart), 2 Al at 3.25 Å and 6 La (4 at 3.67 and 2 at 3.68 Å)", "La2": "6 Co at 3.11 to 3.27 Å, 3 Al (1 at 3.23 and 2 at 3.65 Å) and 6 La at 3.55 to 3.69 Å", "Co1": "2 Co at 2.34 Å (135° apart) and 7 La (2 at 2.85, 4 at 3.15 and 1 at 3.65 Å)", "Co2": "2 Co at 2.34 and 2.54 Å, 2 Al at 2.52 Å and 6 La at 3.11 to 3.27 Å", "Al": "4 Co at 2.52 Å and 8 La (2 at 3.23, 2 at 3.25 and 4 at 3.65 Å) [icosahedron]"}, "lowest_mixture_of_other_formulas": [{"formula": "LaCo", "space_group": "P6_3/mmc", "share_of_atoms": 0.476, "formation_energy_eV_per_atom": -0.07, "structure_is_from": "our own calculations"}, {"formula": "CoAl", "space_group": "Pm-3m", "share_of_atoms": 0.286, "formation_energy_eV_per_atom": -0.537, "structure_is_from": "the Materials Project"}, {"formula": "La4Co", "space_group": "I4_1/amd", "share_of_atoms": 0.238, "formation_energy_eV_per_atom": -0.05, "structure_is_from": "Alexandria"}], "energy_above_that_mixture_meV_per_atom": 89}, "structure": {"cell": {"a": 4.345, "b": 10.985, "c": 12.946}, "sites": [["La", "4c", 0, -0.0245, 0.25], ["La", "8f", 0, 0.2655, 0.1075], ["Co", "4c", 0, 0.643, 0.25], ["Co", "8f", 0, 0.4384, 0.5832], ["Al", "4a", 0, 0, 0]], "relaxed_in": "r²SCAN", "before_relaxation": {"source": "a calculated one from the Alexandria database", "space_group": "Cmcm", "cell": {"a": 4.099, "b": 10.245, "c": 14.035}, "sites": [["La", "4c", 0, 0.002, 0.25], ["La", "8f", 0, 0.2858, 0.1053], ["Co", "4c", 0, 0.6836, 0.25], ["Co", "8f", 0, 0.4258, 0.5863], ["Al", "4a", 0, 0, 0]]}}, "notes_on_the_results": {"notes": ["The crystal's relaxation moved far from the starting structure."]}, "run_times": {"relaxation_and_ground_state": ["The learned potential PET-OMat, first guess at the structure, which DFT may not use (14 atoms): 7 s on 4 vCPUs (Intel Xeon).", "r²SCAN single point, 2 runs (14 atoms): 30 s (120 k-points, light settings) and 65 s (40 k-points, spin-polarised) on 4 vCPUs (Intel Xeon).", "r²SCAN single point, 26 runs (spin-polarised): from 12 s (14 atoms, 120 k-points, light settings) to 2.1 min (28 atoms, 64 k-points, light settings) on 16 vCPUs, summing to 14 min.", "r²SCAN relaxation, 2 runs (spin-polarised, 7 steps): 53 s (28 atoms, 72 k-points) and 57 s (14 atoms, 180 k-points) on 16 vCPUs.", "r²SCAN single point, 2 runs (14 atoms, 120 k-points, spin-polarised, light settings): 54 s to 4.7 min each on 16 vCPUs (AMD EPYC).", "r²SCAN single point with band energies (28 atoms, 162 k-points, bands at 102 k-points, spin-polarised): 2.0 min on 16 vCPUs (AMD EPYC).", "Together these used 6.4 vCPU-hours."]}}